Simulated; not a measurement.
{"step": "MoO2Br2* + SiCl3* → MoO2Br* + SiBrCl3*", "face": "Mo₅Si₃(110)", "about": "Part of a network of reactions for the thermal atomic layer deposition of Mo5Si3 on itself. The slab was cut from the crystal at rev-vdW-DF2's lattice (a = 9.661, c = 4.905 Å), and is 6.8 Å thick, with its lowest 39% of atoms held and Si outermost. In rev-vdW-DF2 it had the lowest surface energy of 18 endings of 3 low-index faces that aren't polar, each in its smallest cell, at chemical potentials midway between those of the film's equilibria with its two neighbouring solids. In rev-vdW-DF2's tests of this slab with Cl, CO and an adatom, a finer k-mesh than the energies' moved an energy of adsorption by up to 0.01 eV (0.7%), a wider cell (where the site was the same) by 0.010 eV (0.5%), and more held layers by 0.11 eV (5.8%), where the percentages are of those energies' mean size.", "method": "Plane-wave PAW DFT in our DFT code. rev-vdW-DF2 made the structures and vibrations, from starts that learned potentials proposed, and r²SCAN+rVV10, optB88-vdW and RPBE are single points on those structures. optB88-vdW is close kin to rev-vdW-DF2, so their agreement shows little, and RPBE has no dispersion, so it binds large fragments too weakly. A star marks what is adsorbed. Each fragment is alone in its cell on a clean face, where a film that grows is crowded and rough. Energies are electronic, with no zero-point energy unless they say so. The slab is Mo30Si24, with its lowest 21 atoms held, in a cell of 1.01 nm² by 22.5 Å, with a dipole correction. Its k-mesh is 2×2 shifted for structures and 3×3 for energies, which are extrapolated from a Gaussian smearing of 0.2 eV. Each energy had a search for lower electronic states. rev-vdW-DF2's also tested for a magnet, and the other methods have spin only where it found one. Wavenumbers are with the slab held still, so by the reduced mass the stretch of a bond to one of its atoms is too low, by up to about half where that atom is much the lighter. Reactants and products are each at their lowest found, and apart, from runs that aren't among those timed here. For a metal complex that any cycle doses, a whole silane, H2, O2, O3 and N2O, that is only among the forms in which it lands from the gas. Atoms count as bonded within 1.22 times the sum of their covalent radii plus 0.1 Å, and hollows of different stacking aren't told apart.", "search": "The learned potential PET-MAD began 36 scans and 80 guesses with the bonds half made, and refined the lowest, which it also tried at 24 other places. Another learned potential climbed from 32 copies of the lowest tops. DFT tried 3 of the lowest paths, and a lower one may exist. Moves between sites and conformers are taken to be faster than the step. One calculator jumped between all these structures, which is the likely cause of any warning on its trajectory's energy.", "known_errors": ["Against 15 barriers of small molecules on Ru, Rh, Ir and NiAl, derived from measurements (three are those of functionals that match molecular beams, one of them RPBE), the mean absolute error was 0.41 eV (46% of the mean size) in rev-vdW-DF2, 0.50 (55%) in r²SCAN+rVV10, 0.35 (39%) in optB88-vdW and 0.16 (18%) in RPBE. On average rev-vdW-DF2 put the 7 from the gas 0.56 eV (77%) too low, the 5 splittings on the surface 0.29 eV (31%) too low and the 3 recombinations 0.28 eV (22%) too high. In rev-vdW-DF2, 29 differences between them of over 0.2 eV (0.87 on average) were 58% off, and 86% had the right sign. So rev-vdW-DF2 missed our pass mark (0.2 eV and 25%, with differences under 50% off and 85% right in sign). RPBE met it. Trends between faces are barely tested. No measured case had a halogen, a precursor or a large ligand, or was on Mo or a silicide.", "In all 26 whole reactions that were checked against tabulated enthalpies (of metal halides, carbonyls and RuO₄), all four methods put the way from the gaseous precursor to the film too far uphill, by a mean 1.6 to 1.9 eV a molecule (47% to 57% of the mean size). Their spread doesn't show this error, and how it's shared among the steps is unknown.", "A random 162 steps were searched again on PET-MAD alone, about three times as hard and from another seed. In rev-vdW-DF2 its top was over 0.1 eV lower (about 14% of a typical barrier) in 24, and that much higher in 11. Only 10 of the lower ones were converged saddles that lead to the products, and those were at most 0.5 eV lower.", "As a test of the program alone, VASP made r²SCAN+rVV10 single points on the same structures for 1099 steps of smaller fragments without spin. Its barriers differed from our DFT code's by a mean 0.004 eV (0.6% of their mean size), and by at most 0.03."], "outcome": "On the lowest proposed path DFT couldn't converge this step's saddle, so the barrier is only an estimate, which may be too high or too low. The top is no stationary point: DFT relaxed it with its reacting coordinates held where PET-MAD's path was highest, and with springs on any other bond within the adsorbate that was about to part. ", "reaction_energy_eV": {"rev-vdW-DF2": 1.03, "r²SCAN+rVV10": 1.01, "optB88-vdW": 0.91, "RPBE": 0.26, "range": "0.77 eV, 96% of their mean size (0.12 eV without RPBE)", "signs": "agree"}, "in_rev-vdW-DF2": {"apart": {"MoO2Br2*": "Mo to 3 Mo and 3 Si; Br to 2 Mo (×2); O to 1 Si (×2)", "SiCl3*": "Cl to 1 Mo; Si to 1 Mo", "MoO2Br*": "Mo to 3 Mo and 3 Si; Br to 2 Mo; O to 1 Si; O to 2 Mo", "SiBrCl3*": "no bond to the slab"}, "at_the_top": {"bonds_to_the_slab_Å": {"Mo1–Si(s)": [2.44, 2.45, 2.76], "Mo1–Mo(s)": [2.86, 3.09], "Br2–Mo(s)": [2.69, 2.7], "Br3–Mo(s)": [2.82], "O4–Si(s)": [1.67], "O5–Si(s)": [1.74, 2.15], "O5–Mo(s)": [2.25], "Cl6–Mo(s)": [2.56, 2.59], "Si7–Si(s)": [2.45]}, "own_bonds_Å": {"Mo1–Br2": 2.84, "Mo1–Br3": 2.59, "Mo1–O4": 2.02, "Mo1–O5": 2.42, "Cl6–Si7": 2.27, "Si7–Cl8": 2.08, "Si7–Cl9": 2.09}, "bader_charge_e": -3.16, "bader_charges_e": {"Mo1": 0.9, "Br2": -0.44, "Br3": -0.47, "O4": -1.33, "O5": -1.39, "Cl6": -0.65, "Si7": 1.65, "Cl8": -0.72, "Cl9": -0.71}, "work_function_eV": {"clean": 4.92, "with_it": 4.88}, "d_band_centre_of_the_bonded_atoms_when_clean_eV": -0.33, "largest_move_of_a_slab_atom_Å": 0.17, "wavenumbers_cm-1": "96i 53 60 66 70 75 88 98 102 107 112 143 153 162 172 175 201 217 218 244 254 320 445 475 499 510 617", "structure_Å": "Mo1 0.00 0.00 0.88; Br2 0.85 -2.67 1.33; Br3 -2.40 -0.46 1.72; O4 1.87 0.16 1.62; O5 -1.03 2.19 0.91; Cl6 4.91 -6.53 1.25; Si7 3.26 -5.00 1.57; Cl8 4.18 -3.70 2.90; Cl9 1.91 -6.09 2.75; Mo(s) 1.04 0.42 -1.99; Si(s) -0.70 -1.33 -1.06; Mo(s) -1.59 1.33 -1.09; Si(s) 2.64 0.31 0.15; Si(s) 0.89 2.07 -0.05; Mo(s) 2.08 -2.10 -1.00; Mo(s) 0.24 -4.01 -0.92; Mo(s) -3.35 -0.67 -0.92; Si(s) -1.06 3.66 0.00; Mo(s) 5.69 -5.40 -0.95; Mo(s) 3.91 -7.41 -0.93; Si(s) 2.92 -4.69 -0.84"}}, "notes": ["SiBrCl3* is taken as it lands from the gas, with no full bond from its Si to the slab. A form with one may be much lower, and may be the one in which it lands on another face."], "run_times": ["a search for a fragment's poses with the learned potential PET-MAD (59 atoms): 894 s on 16 vCPUs (AMD EPYC).", "a search for a step's saddles with the learned potential PET-MAD (63 atoms): 2,862 s on 16 vCPUs (AMD EPYC).", "rev-vdW-DF2 search for a saddle and its ends in our DFT code, with the learned potential PET-MAD choosing the steps, 2 runs (63 atoms): 708 to 755 s each on 16 vCPUs (AMD EPYC).", "rev-vdW-DF2 relaxation of a slab in our DFT code (54 atoms): 20 s on 16 vCPUs (AMD EPYC).", "rev-vdW-DF2 single point on a slab in our DFT code, with a search for lower electronic states, 3 runs (54 to 63 atoms): 14 to 461 s each on 16 vCPUs (AMD EPYC, Intel Xeon).", "r²SCAN+rVV10 single point on a slab in our DFT code, with a search for lower electronic states, 2 runs (54 to 63 atoms): 81 to 105 s each on 16 vCPUs (AMD EPYC, Intel Xeon).", "optB88-vdW single point on a slab in our DFT code, with a search for lower electronic states, 2 runs (54 to 63 atoms): 19 to 74 s each on 16 vCPUs (AMD EPYC, Intel Xeon).", "RPBE single point on a slab in our DFT code, with a search for lower electronic states, 2 runs (54 to 63 atoms): 16 to 39 s each on 16 vCPUs (AMD EPYC, Intel Xeon).", "searches for saddles and their ends with a learned potential, and not DFT (63 atoms): 19 s on one shared H100.", "rev-vdW-DF2 force constants of an adsorbate by finite differences in our DFT code, 2 runs (63 atoms): 271 to 422 s each on 16 vCPUs (AMD EPYC)."]}